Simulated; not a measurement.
{"material": "amorphous B₅₅H₂₉C₈Si₈ at 1.583 g/cm³", "family": "covalent amorphous films", "design": {"base": "B", "second": "C", "second_percent": 8, "third": "H", "third_percent": 29, "fourth": "Si", "fourth_percent": 8, "packing": 73}, "nominal_atomic_percent": {"B": 55.0, "C": 8.0, "H": 29.0, "Si": 8.0}, "method": "One cell of this glass, which learned potentials quenched from the melt and DFT then relaxed. One cell's values scatter about the glass's. Springs hindered gas molecules from forming while it was hot, and where there is Si they also hinder any O from bonding to C or H. The density is an input. So fast a quench leaves far more dangling bonds than a real film has, and the composition may really crystallise or unmix. VASP then calculated the cells in r²SCAN+rVV10 at one k-point, without spin. A cell counts as relaxed if no force is over 0.15 eV/Å. A learned potential proposes how the ions follow a strain or a field, and directions in which it slides are pinned. That can leave one cell's modulus a fifth too high. The moduli are Voigt's averages, an upper bound. Neighbours are counted within 0.4 Å of the sum of their covalent radii but not across four-membered rings, and their means are over the atoms other than hydrogen. The mean bond length averages each kind of bond's median, and leaves out bonds to hydrogen. The formation energy is from the elements' crystals and molecules, whose runs had their own cutoff and k-meshes, with no correction. The electrons' responses are plain r²SCAN's. The spectrum is of independent electrons on a finer mesh, with the empty bands raised by HSE06's shift. The index is at 633 nm, from ε∞ in a finite field, with that spectrum's dispersion. A defect's absorption can pull a cell's index below √ε∞.", "check_against_measurements": {"summary": "Against measurements on deposited films, at their measured densities, this method's mean error, and its root-mean-square error in a change, were: Young's modulus 15% high and 31% (9 cases, and 4 with no value); index 31% high and 76% (10 cases, and 7 with no value); dielectric constant κ 4% low and 23% (13 cases, and 1 with no value). Over amorphous materials of all sorts, they were 1% high and 2% for 50 bond lengths, and 1% high and 13% for 53 coordination numbers. The index did no better than predicting no change. No formation energy or thermal conductivity was compared.", "properties": {"Young's modulus": {"bar": "missed, with an error in a change of 31%, against a bar of 22% and 143% for predicting no change", "least_change_taken_as_resolved": "37%"}, "dielectric constant κ": {"bar": "missed, with an error in a change of 23%, against a bar of 15% and 40% for predicting no change", "least_change_taken_as_resolved": "27%"}, "mean bond length": {"bar": "missed, with an error in a change of 2.7% among films, against a bar of 2% and 22% for predicting no change", "least_change_taken_as_resolved": "4%"}, "mean coordination number": {"bar": "missed, with an error in a change of 13% (15% among films), against a bar of 10% and 69% for predicting no change", "least_change_taken_as_resolved": "17%"}}, "failed": {"refractive index": "an error in a change of 76%, against a bar of 3.5% and 18% for predicting no change"}}, "caution": "Some of these results are doubtful; see the notes after them.", "atoms_in_the_cell": {"B": 68, "C": 10, "H": 36, "Si": 10}, "density_g_per_cm3": 1.583, "youngs_modulus_gpa": 78.817, "mean_coordination": 5.114, "mean_bond_length_angstrom": 1.806, "formation_energy_ev_per_atom": 0.122, "pressure_gpa": -1.636, "bulk_modulus_gpa": 46.95, "shear_modulus_gpa": 32.296, "hse06_gap_between_levels_at_gamma_ev": 0.947, "failures": ["It gave no response to a field. Its ε∞ was very uneven or far too large, as a level in the gap can make it, and is left out."], "structure_from_the_learned_potential": {"cubic_cell_side_angstrom": 10.714, "positions_angstrom": {"B": [[7.352, 5.892, 3.635], [3.928, 8.683, 8.914], [0.511, 3.026, 1.541], [4.01, 2.903, 0.813], [1.974, 1.126, 10.484], [3.858, 9.422, 7.227], [2.578, 2.379, 9.149], [9.757, 0.332, 8.319], [8.144, 3.998, 5.343], [9.627, 6.657, 9.913], [3.184, 7.876, 7.515], [4.404, 6.126, 5.762], [4.62, 5.371, 8.282], [9.755, 8.329, 10.448], [0.256, 3.519, 10.628], [1.471, 1.565, 1.604], [5.865, 7.614, 5.508], [4.232, 5.622, 0.74], [8.837, 8.573, 1.185], [8.404, 5.855, 0.265], [6.088, 3.349, 8.703], [10.635, 2.543, 6.747], [9.489, 7.03, 0.918], [8.619, 0.851, 5.703], [7.576, 7.318, 1.097], [7.271, 3.174, 2.435], [6.015, 4.334, 6.75], [8.253, 0.2, 7.327], [3.157, 1.499, 1.229], [9.124, 2.965, 7.549], [10.328, 1.196, 5.578], [5.655, 8.201, 8.63], [7.653, 8.721, 4.034], [0.893, 2.377, 9.519], [7.642, 2.87, 8.361], [6.778, 6.195, 10.569], [7.144, 6.339, 5.346], [7.886, 4.3, 3.471], [2.425, 3.173, 1.812], [3.728, 3.478, 9.909], [3.743, 1.737, 10.293], [5.749, 2.655, 7.115], [4.616, 3.509, 6.171], [8.01, 8.917, 10.481], [6.976, 7.69, 9.597], [8.551, 1.515, 8.557], [0.305, 0.831, 7.185], [5.841, 6.585, 4.051], [9.178, 2.564, 5.746], [7.198, 1.939, 9.689], [4.438, 7.068, 8.335], [10.406, 5.221, 4.482], [8.388, 7.103, 4.276], [7.677, 7.994, 5.702], [7.127, 7.422, 2.859], [0.333, 1.804, 0.331], [5.868, 8.342, 3.803], [9.391, 3.837, 4.4], [4.665, 7.727, 6.735], [3.054, 4.365, 0.537], [1.871, 3.999, 9.795], [8.019, 6.271, 9.302], [5.116, 9.868, 8.337], [9.72, 10.517, 6.599], [8.665, 7.945, 9.085], [6.497, 9.208, 5.174], [10.394, 1.969, 8.385], [1.379, 4.413, 0.895]], "C": [[1.676, 7.514, 7.269], [5.531, 5.207, 10.684], [9.925, 6.719, 4.321], [7.331, 4.974, 6.192], [4.306, 6.004, 4.202], [4.323, 2.989, 4.717], [5.069, 4.342, 9.424], [1.23, 4.97, 4.582], [0.114, 7.704, 4.165], [4.532, 4.957, 6.762]], "H": [[4.983, 8.844, 3.179], [1.075, 7.955, 8.07], [10.579, 6.13, 9.439], [8.541, 4.769, 0.73], [1.108, 5.504, 1.27], [4.94, 2.131, 4.444], [4.169, 6.617, 1.389], [2.74, 3.543, 2.931], [3.66, 6.714, 3.692], [1.289, 7.906, 6.328], [10.533, 8.74, 4.031], [3.29, 2.622, 4.689], [0.051, 8.943, 10.319], [1.691, 5.38, 3.68], [1.476, 6.44, 7.297], [1.5, 3.924, 4.668], [1.674, 5.502, 5.428], [1.184, 7.524, 4.133], [10.186, 6.601, 1.772], [0.288, 1.088, 4.596], [7.4, 2.577, 10.683], [1.415, 0.445, 7.307], [10.111, 1.073, 0.325], [9.179, 9.305, 2.047], [1.238, 0.752, 2.437], [3.406, 8.976, 9.947], [6.272, 1.717, 6.617], [2.693, 2.111, 7.998], [0.789, 3.344, 6.624], [3.232, 10.208, 6.585], [3.666, 0.68, 1.926], [9.973, 4.03, 10.27], [10.02, 10.277, 9.172], [1.714, 4.867, 8.988], [1.86, 10.702, 10.154], [4.445, 2.523, 7.121]], "Si": [[9.49, 2.978, 2.659], [5.335, 0.671, 9.636], [8.857, 8.76, 7.195], [7.657, 1.241, 2.241], [7.846, 10.674, 4.149], [4.463, 4.345, 3.442], [7.247, 0.11, 0.164], [5.634, 3.852, 1.427], [8.095, 4.836, 7.908], [6.53, 9.923, 7.021]]}}, "structure_relaxed_by_dft": {"cubic_cell_side_angstrom": 10.714, "positions_angstrom": {"B": [[7.334, 5.874, 3.656], [3.937, 8.701, 8.979], [0.479, 3.094, 1.536], [4.046, 2.966, 0.766], [1.996, 1.157, 10.529], [3.964, 9.588, 7.363], [2.581, 2.344, 9.145], [9.729, 0.309, 8.344], [8.153, 3.927, 5.414], [9.66, 6.661, 9.933], [3.243, 8.032, 7.462], [4.483, 6.117, 5.635], [4.615, 5.385, 8.249], [9.823, 8.328, 10.444], [0.231, 3.524, 10.629], [1.509, 1.655, 1.66], [5.826, 7.511, 5.509], [4.215, 5.682, 0.671], [8.915, 8.628, 1.182], [8.416, 5.918, 0.272], [6.135, 3.321, 8.682], [10.689, 2.45, 6.765], [9.492, 7.047, 0.935], [8.601, 0.811, 5.708], [7.644, 7.373, 1.17], [7.314, 3.218, 2.266], [5.989, 4.316, 6.669], [8.203, 0.263, 7.325], [3.162, 1.589, 1.279], [9.216, 3.017, 7.581], [10.321, 1.098, 5.603], [5.617, 8.153, 8.802], [7.606, 8.721, 4.084], [0.92, 2.358, 9.546], [7.709, 2.896, 8.385], [6.742, 6.233, 10.543], [7.143, 6.272, 5.346], [7.988, 4.324, 3.455], [2.474, 3.248, 1.743], [3.765, 3.472, 9.871], [3.783, 1.771, 10.319], [5.674, 2.671, 7.098], [4.55, 3.521, 6.155], [8.063, 8.93, 10.469], [7.067, 7.759, 9.576], [8.604, 1.553, 8.589], [0.292, 0.746, 7.211], [5.804, 6.55, 4.0], [9.208, 2.513, 5.792], [7.2, 1.951, 9.699], [4.406, 7.079, 8.341], [10.269, 5.148, 4.466], [8.362, 7.085, 4.31], [7.651, 7.941, 5.729], [7.098, 7.413, 2.868], [0.331, 1.855, 0.377], [5.837, 8.342, 3.831], [9.269, 3.605, 4.363], [4.753, 7.788, 6.807], [3.051, 4.419, 0.459], [1.869, 3.986, 9.754], [8.08, 6.29, 9.271], [5.201, 9.849, 8.532], [9.69, 10.45, 6.628], [8.74, 7.947, 9.078], [6.415, 9.103, 5.283], [10.442, 1.921, 8.408], [1.4, 4.462, 0.848]], "C": [[1.746, 7.765, 7.06], [5.54, 5.247, 10.643], [9.861, 6.634, 4.36], [7.338, 4.93, 6.21], [4.25, 5.993, 4.105], [4.192, 2.974, 4.723], [5.119, 4.356, 9.363], [1.041, 4.685, 4.557], [0.148, 7.537, 4.239], [4.565, 5.012, 6.693]], "H": [[4.963, 8.885, 3.227], [1.112, 7.957, 7.935], [10.615, 6.108, 9.501], [8.329, 4.814, 0.725], [1.126, 5.553, 1.244], [4.771, 2.078, 4.471], [4.18, 6.7, 1.303], [2.744, 3.737, 2.879], [3.636, 6.733, 3.589], [1.392, 8.428, 6.268], [10.662, 8.603, 4.13], [3.137, 2.664, 4.711], [0.132, 8.916, 10.315], [1.562, 5.22, 3.754], [1.563, 6.731, 6.753], [1.211, 3.616, 4.447], [1.481, 5.006, 5.51], [1.198, 7.257, 4.202], [10.183, 6.638, 1.808], [0.274, 0.978, 4.623], [7.388, 2.637, 10.679], [1.392, 0.318, 7.319], [10.114, 1.107, 0.408], [9.247, 9.363, 2.045], [1.27, 0.883, 2.538], [3.351, 8.944, 9.987], [6.1, 1.659, 6.621], [2.729, 2.027, 8.004], [0.878, 3.194, 6.583], [3.405, 10.45, 6.76], [3.728, 0.821, 1.997], [9.93, 4.027, 10.279], [9.915, 10.258, 9.216], [1.705, 4.826, 8.919], [1.886, 0.003, 10.259], [4.381, 2.605, 7.175]], "Si": [[9.505, 2.87, 2.589], [5.41, 0.706, 9.785], [8.836, 8.723, 7.179], [7.745, 1.253, 2.192], [8.0, 10.653, 4.084], [4.308, 4.286, 3.383], [7.315, 0.1, 0.172], [5.64, 3.895, 1.435], [8.192, 4.826, 7.908], [6.453, 10.061, 7.012]]}}, "notes_on_the_results": {"known_limit": "A later test found that the cells of amorphous B₅₅H₂₉C₈Si₈ at 1.583 g/cm³ (a packing of 73) have partly unmixed. On average, H is 51% of the atoms in a cell's richer half and 11% in the other, where a random mix would give about 36% and 22%. The means over the cells may therefore depend on their size, and needn't be a uniform film's. "}, "run_times": ["melt and quenches on learned NEPs in LAMMPS, and an anneal on PET-MAD-S 1.6, 6 runs (124 to 128 atoms): 5,972 to 10,881 s each on 4 vCPUs (AMD EPYC).", "r²SCAN+rVV10 relaxation in VASP, 6 runs (124 to 128 atoms): 672 to 1,252 s each on 16 vCPUs (AMD EPYC).", "r²SCAN response to a field in VASP, 4 runs (124 to 128 atoms): 1,048 to 1,796 s each on 16 vCPUs (AMD EPYC).", "r²SCAN+rVV10 force constants in VASP, 4 runs (124 to 128 atoms): 507 to 920 s each on 16 vCPUs (AMD EPYC, Intel Xeon).", "r²SCAN+rVV10 elastic constants in VASP, 5 runs (124 to 128 atoms): 1,215 to 2,765 s each on 16 vCPUs (AMD EPYC).", "HSE06 levels in VASP, 4 runs (124 to 128 atoms): 79 to 291 s each on 16 vCPUs (AMD EPYC, Intel Xeon).", "r²SCAN optical spectrum in VASP, 4 runs (124 to 128 atoms): 340 to 555 s each on 16 vCPUs (AMD EPYC).", "r²SCAN+rVV10 elastic constants in VASP, with no result: 505 s on 16 vCPUs (AMD EPYC)."]}